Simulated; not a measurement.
{"formula": "La5CrPb3", "space_group": "P-62m", "property": "electric field gradients and quadrupole couplings", "method": {"name": "r²SCAN", "program": "dft", "known_error": "In our tests on 74 crystals, none a known magnet or with a U, 83 quadrupole couplings lay typically 10% from the measured ones, but small ones can be far off, and in four salts with nearly degenerate d orbitals Fe's Mössbauer splittings were mostly 1.6 to 3 times too large."}, "notes": ["The gradients are for atoms at rest. Vzz is the tensor's principal value of largest size. A coupling is the size of eQVzz/h, for the isotope's tabulated quadrupole moment Q (Stone, IAEA, INDC(NDS)-0833, 2021). A site's number counts its element's sites in the structure's order.", "Spin–orbit coupling is left out, which can move the gradients at and beside Pb. In our tests it moved some heavy elements' by next to nothing, and Bi's in Bi₂Se₃ by over half.", "We haven't compared a gradient at Pb1 and Pb2 with measurement, so the known error doesn't cover it.", "The gradients are those of the magnetic state, whose order, uneven filling of the orbitals or slight distortion can give a site a gradient or an asymmetry that the structure's symmetry forbids. Where it makes a site's atoms differ, the largest is given. An NQR line leaves out the hyperfine field of that order, which would split it.", "The remaining notes are on the crystal's structure and ground state.", "r²SCAN puts the magnetic metals Cr, Fe and Co too low in energy beside many of their compounds, so one that has been made can seem unstable, most of all where that element is among its competing phases.", "r²SCAN can give a metal moments that are too large, or that the real one lacks, and can choose the wrong order."], "caution": "Some of these results are doubtful; see the notes after them.", "values": {"sites": {"La1": {"Vzz_1e21_V_per_m2": -4.61, "asymmetry": 0.37, "Vzz_axis": "at right angles to c (towards a neighbouring Pb)", "isotope": "139La", "quadrupole_coupling_size_MHz": 23.0, "highest_NQR_line_MHz": 4.85}, "La2": {"Vzz_1e21_V_per_m2": -2.59, "asymmetry": 0.52, "Vzz_axis": "along c", "isotope": "139La", "quadrupole_coupling_size_MHz": 12.9, "highest_NQR_line_MHz": 2.69}, "La3": {"Vzz_1e21_V_per_m2": 10.6, "asymmetry": 0.0, "Vzz_axis": "along c (towards a neighbouring La)", "isotope": "139La", "quadrupole_coupling_size_MHz": 52.6, "highest_NQR_line_MHz": 11.3}, "Cr": {"Vzz_1e21_V_per_m2": -1.81, "asymmetry": 0.0, "isotope": "53Cr", "quadrupole_coupling_size_MHz": 6.57, "highest_NQR_line_MHz": 3.29}, "Pb1": {"Vzz_1e21_V_per_m2": -16.8, "asymmetry": 0.17}, "Pb2": {"Vzz_1e21_V_per_m2": -11.7, "asymmetry": 0.01}}}, "structure": {"cell": {"a": 9.848, "c": 6.972}, "sites": [["La", "3f", 0.258, 0, 0], ["La", "3g", 0.705, 0, 0.5], ["La", "4h", "1/3", "2/3", 0.2332], ["Cr", "2e", 0, 0, 0.3142], ["Pb", "3f", 0.6149, 0, 0], ["Pb", "3g", 0.3618, 0, 0.5]], "relaxed_in": "r²SCAN", "starting_structure": "a calculated one from the Materials Project"}, "ground_state": {"method": "r²SCAN", "program": "dft", "energy_above_hull_meV_per_atom": 135, "magnetic_order": "antiferromagnetic"}, "notes_on_the_results": {"notes": ["At Cr, Pb1 and Pb2, a coarser mesh of k-points may change the gradient by up to a quarter, or by 0.04 × 10²¹ V/m² where it is small.", "The remaining notes are on the crystal's structure and ground state.", "The crystal's relaxation began in space group P6_3/mcm with 18 atoms in the primitive cell, and didn't keep that symmetry.", "Against the structure on which the magnetic orders were first compared, the lowest one's relaxation shifts atoms by up to 0.44 Å."]}, "run_times": {"this_property": ["r²SCAN single point with electric field gradients, 2 runs (36 atoms, spin-polarised): 2.0 min (75 k-points) and 3.2 min (108 k-points) on 16 vCPUs (AMD EPYC)."]}}